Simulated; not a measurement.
{"title": "Diffusion of Ca through MoP, by Mo vacancies", "series": ["Ca in conducting borides, oxides and phosphides, on a metal's site", "Guests in MoP, on the Mo site"], "method": "Plane-wave PAW DFT in our DFT code, in a neutral periodic cell of the ideal crystal, of fixed size, at 0 K, with no zero-point energy or spin–orbit coupling. The learned potential PET-OMat-S 1.0 proposed starting structures, and gives none of the values. r²SCAN relaxed them with quicker settings: a 2×2×2 k-mesh, a smearing of 0.2 eV, coarser grids, larger cores for a host's late metals, and plane waves that fade out around 390 eV. r²SCAN's energies are single points at those structures, on a 5×5×5 mesh (interpolated from a coarser one) with that cutoff at 450 eV and a search for lower electronic and magnetic states, and are extrapolated from a smearing of 0.1 eV to none. PBEsol, RPBE and optB86b-vdW gave single points on the coarse mesh, with spin only where r²SCAN has moments and with those structures stretched to each one's own lattice, and take r²SCAN's correction for the mesh.", "search": "The potential found 11 forms and tried 56 paths between them. r²SCAN then made 11 relaxations, screened the saddles that could matter by single points, and made 5 climbing-image elastic bands, from bent starts. No saddle's vibrations were calculated. The search allows one vacancy, within 5.8 Å of the guest, and at most one host atom on a wrong site, so it leaves out clusters of vacancies. This is diffusion through the perfect lattice, while in a real film grain boundaries are often much faster.", "definitions": "The migration barrier is the highest saddle of the lowest path found on which the guest can travel without end, over the defect's lowest form. The pair has to travel as a whole, so the vacancy must also get round the guest, or leave it and come back. A binding energy is positive where the two attract. The activation energies are the highest saddle over the lone guest on its site, with and without the cost of making the vacancy, and hold at low temperature while few guests are paired. But where a vacancy costs less than the binding energy, most guests on these sites are paired in equilibrium, so the one with equilibrium vacancies counts from the pair, and equals the migration barrier. Clusters aren't allowed for. A guest that prefers another sort of site has to pay that difference too. A removed host atom goes to a reservoir at either of two limits. Each is where the host meets that pure element (body-centred cubic Mo; black P) or, if that comes first, where the other element's vacancies cost nothing. Each method has its own limits, which are named as in r²SCAN. These are outer bounds, which ignore antisites, the host's other compounds and any that the guest would form. A relaxation volume is by how much the defect would swell the crystal at a fixed shape (which the bulk modulus also assumes), and directions are on the conventional cell's three axes.", "known_errors": "Against measurements, the main method's activation energies with equilibrium vacancies, taken at a pure element's chemical potential or midway between the two and not at these records' narrower limits, were 51% off on average (2.25 eV, and at worst 101% too high, for Mo in MoSi₂) for 10 cases in TiC, ZrC, NbC, NiAl, MoSi₂, TiSi₂, CoSi₂ and TiN, and 9 were too high. That misses our mark for the values. The other functionals erred alike. The cell's size and the search's limits explain a part. The rest, which wasn't tested, is probably that real samples are off stoichiometry, and diffuse by clusters of defects or along boundaries. So diffusion in a real film may be many decades faster. The barrier wasn't checked apart from the other terms. In tests, a final mesh 1.6 times as dense moved 9 barriers by 0.01 eV on average (0.4% of their size, and 0.03 eV at most), and 21 vacancies' formation energies by 0.03 eV on average (1.4% of their size, and 0.13 eV at most). Cells of twice the size moved 14 barriers by 0.09 eV on average (3.0% of their size, and 0.39 eV at most), and 12 vacancies' formation energies by 0.07 eV on average (2.3% of their size, and 0.29 eV at most). VASP in our DFT code's place moved 7 barriers by 0.01 eV on average (0.3% of their size, and 0.02 eV at most), and 4 vacancies' formation energies by 0.01 eV on average (0.3% of their size, and 0.02 eV at most). The search can miss a lower path or form. Of 53 routes that a test searched again, twice as hard and with other potentials, 4 ended with a saddle or a resting form over 0.1 eV lower, and 2 with one that much higher, by up to 23% of the barrier. Binding energies are less sure in proportion. The denser mesh moved 7 of them by 0.03 eV on average (9% of their size, and 0.06 eV at most), and the larger cells moved 10 by 0.04 eV (10%, and 0.14 eV at most).", "doubts": ["Some of these results are doubtful; see the notes after them."], "host": {"name": "MoP", "structure": "WC type", "space_group": "P-6m2 (187)", "r²SCAN lattice constants, Å": [3.236, 3.236, 3.181], "r²SCAN bulk modulus, GPa": 233, "supercell": "128 sites, at least 12.73 Å from their images", "formation energy, eV per atom": {"r²SCAN": -0.71, "PBEsol": -0.76, "RPBE": -0.63, "optB86b-vdW": -0.69}, "r²SCAN mean Bader charges, e": {"Mo": 0.81, "P": -0.81}, "r²SCAN chemical potentials, in eV from the pure elements'": {"Mo-rich": {"Mo": 0.0, "P": -1.41}, "P-rich": {"Mo": -1.41, "P": 0.0}}}, "values": {"migration barrier, eV": {"r²SCAN": 4.01, "PBEsol": 4.11, "RPBE": 3.78, "optB86b-vdW": 3.94}, "vacancy's formation energy, eV": {"against pure Mo": {"r²SCAN": 2.31, "PBEsol": 2.41, "RPBE": 2.08, "optB86b-vdW": 2.24}, "Mo-rich": {"r²SCAN": 2.31, "PBEsol": 2.41, "RPBE": 2.08, "optB86b-vdW": 2.24}, "P-rich": {"r²SCAN": 0.9, "PBEsol": 0.88, "RPBE": 0.82, "optB86b-vdW": 0.87}}, "activation energy with equilibrium vacancies, eV": {"Mo-rich": {"r²SCAN": 6.02, "PBEsol": 6.27, "RPBE": 5.56, "optB86b-vdW": 5.92}, "P-rich": {"r²SCAN": 4.61, "PBEsol": 4.75, "RPBE": 4.31, "optB86b-vdW": 4.55}}, "binding energy of the lowest pair, eV": {"r²SCAN": 0.29, "PBEsol": 0.25, "RPBE": 0.29, "optB86b-vdW": 0.25}, "activation energy at a fixed concentration of vacancies, eV": {"r²SCAN": 3.71, "PBEsol": 3.86, "RPBE": 3.48, "optB86b-vdW": 3.69}, "r²SCAN binding energy of a pair 5.6 Å apart, partly with the quicker settings, eV": 0.04, "the path's highest hop that moves the guest": {"in which": "the guest moves 2.97 Å", "its top over the lowest pair, eV": {"r²SCAN": 1.33, "PBEsol": 1.41, "RPBE": 1.25, "optB86b-vdW": 1.37}}, "directions": "That barrier is for travel within the (0 0 1) plane or any equivalent. A vacancy that goes further than 5.8 Å from the guest wasn't tried, and might open more directions at that barrier.", "migration barrier in all three dimensions (an upper bound), eV": {"r²SCAN": 5.43, "PBEsol": 5.7, "RPBE": 5.15, "optB86b-vdW": 5.46}, "agreement": "r²SCAN, PBEsol, RPBE and optB86b-vdW put the migration barrier from 3.78 to 4.11 eV, a spread of 8% of r²SCAN's value."}, "rates": {"about": "Each is log₁₀ of a rate in s⁻¹, as ν exp(−E/kT) with that functional's energy. ν is 4.3 THz, the frequency in a sine-shaped well of the limiting hop's r²SCAN height, length and mass. That leaves out the entropy and the number of equivalent hops, which can add two or more decades, and an error of 0.1 eV is 0.75 decades at 400 °C.", "one pair's passages over the highest saddle": {"100 °C": {"r²SCAN": -41.5, "PBEsol": -42.9, "RPBE": -38.4, "optB86b-vdW": -40.6}, "400 °C": {"r²SCAN": -17.4, "PBEsol": -18.1, "RPBE": -15.7, "optB86b-vdW": -16.9}, "800 °C": {"r²SCAN": -6.2, "PBEsol": -6.7, "RPBE": -5.1, "optB86b-vdW": -5.9}}}, "the lowest form, in r²SCAN": {"form": "The guest is on a site of Mo, 0.14 Å from its centre. Empty site: Mo (3.1 Å from the guest).", "guest's nearest atoms' distances, Å": {"P": [2.59, 2.59, 2.6, 2.6, 2.64, 2.64], "Mo": [3.19, 3.19, 3.21, 3.27, 3.3, 3.35]}, "guest's Bader charge, e": 1.23, "guest's Bader volume, Å³": 10.9, "guest's moment, μB": 0.0, "relaxation volume, Å³": 9.7, "atoms around the guest (x y z from it, Å)": "P 1.59 -1.03 1.76; P 1.59 -1.03 -1.76; P -0.11 1.98 1.68; P -0.11 1.98 -1.69; P -1.81 -0.94 1.68; P -1.81 -0.94 -1.68; Mo -0.13 0.01 3.19; Mo -0.13 0.01 -3.19; Mo 1.51 -2.83 0.00; Mo 1.49 2.91 0.00; Mo -1.77 -2.79 0.00; Mo -1.76 2.85 0.00; Mo -3.40 0.02 0.00"}, "the highest saddle, in r²SCAN": {"on a hop in which": "an atom of Mo moves 3.3 Å", "that atom's nearest atoms' distances, Å": {"P": [2.27, 2.38, 2.42, 2.64, 2.68], "Mo": [2.57]}, "guest's nearest atoms' distances, Å": {"P": [2.59, 2.61, 2.61, 2.62, 2.62, 2.62], "Mo": [3.17, 3.2, 3.25, 3.29, 3.3, 3.35, 3.36]}, "guest's Bader charge, e": 1.24, "guest's Bader volume, Å³": 10.9, "guest's moment, μB": 0.01, "relaxation volume, Å³": 15.7, "atoms around the guest (x y z from it, Å)": "P 1.42 -0.94 -1.95; P 1.67 -0.89 1.79; P -1.76 -0.93 1.69; P -0.06 2.01 1.68; P -0.08 2.02 -1.67; P -1.79 -0.93 -1.68; Mo 2.90 -1.26 -0.27; Mo -0.08 0.07 3.20; Mo -0.19 0.11 -3.24; Mo -1.75 -2.78 0.00; Mo 1.54 2.92 0.01; Mo -3.35 0.05 0.00; Mo -1.71 2.90 0.00"}, "path": {"about": "Energies here are r²SCAN's with the quicker settings, over form A, which is the lowest with the final ones. These hops can be repeated without end, and each round advances the guest by 2.8 Å along [1 -1 0] on average.", "forms": {"A": {"energy, eV": 0.0, "form": "The guest is on a site of Mo, 0.14 Å from its centre. Empty site: Mo (3.1 Å from the guest)."}, "B": {"energy, eV": 3.64, "form": "The guest is on a site of Mo, 0.16 Å from its centre. Empty or shared sites: Mo (3.1 Å from the guest), Mo (5.5 Å from the guest). An atom of Mo (4.3 Å from the guest) lies off the sites, 2.27 Å from an atom of P."}, "C": {"energy, eV": 0.34, "form": "The guest is on a site of Mo, 0.01 Å from its centre. Empty site: Mo (5.6 Å from the guest)."}}, "hops": [{"from": "A", "to": "B", "in which": "an atom of Mo moves 1.7 Å", "top, eV": 3.94}, {"from": "B", "to": "C", "in which": "an atom of Mo moves 1.61 Å", "top, eV": 3.83}, {"from": "C", "to": "B", "in which": "an atom of Mo moves 1.61 Å", "top, eV": 3.83}, {"from": "B", "to": "A", "in which": "an atom of Mo moves 1.7 Å", "top, eV": 3.94}, {"from": "A", "to": "A", "in which": "an atom of Mo moves 3.3 Å", "top, eV": 3.91}, {"from": "A", "to": "A", "in which": "the guest moves 2.97 Å", "top, eV": 1.33}]}, "notes_on_the_results": {"doubts": ["The final run for another saddle fell 0.11 eV into another electronic or magnetic state, and the atoms weren't relaxed again."]}, "run_times": ["r²SCAN relaxation of the perfect supercell, in our DFT code (128 atoms): 72 s on 16 vCPUs (AMD EPYC).", "r²SCAN single points at the full cutoff, on the fine mesh with a search for lower electronic states, and on the coarse mesh, in our DFT code (128 atoms): 1,116 s on 16 vCPUs (Intel Xeon).", "single points in PBEsol, RPBE, optB86b-vdW, in our DFT code, 2 runs (127 to 128 atoms): 131 to 164 s each on 8 vCPUs (AMD EPYC).", "relaxations of a reference crystal or molecule in each functional, in our DFT code, 8 runs (1 to 8 atoms): 5 to 62 s each on 8 vCPUs (AMD EPYC, Intel Xeon 6975P-C).", "a search for forms and paths with the learned potential PET-OMat-S 1.0, which only proposes structures (127 atoms): 733 s on 8 vCPUs (AMD EPYC).", "a stretch of the search for the lowest path, which is many r²SCAN relaxations and elastic bands, in our DFT code (127 atoms): 213 s on one H100.", "r²SCAN single points at the full cutoff, on the fine mesh with a search for lower electronic states, and on the coarse mesh, in our DFT code, 7 runs (127 to 128 atoms): 34 to 73 s each on one H100.", "single points in PBEsol, RPBE, optB86b-vdW, in our DFT code, 2 runs (127 to 128 atoms): 11 to 111 s each on one H100.", "a search for single sites' forms with the learned potential PET-OMat-S 1.0, which only proposes structures, 2 runs (127 to 128 atoms): 57 to 412 s each on 4 vCPUs (AMD EPYC).", "r²SCAN relaxations of one site, in our DFT code, 2 runs (127 to 128 atoms): 73 to 103 s each on 8 vCPUs (AMD EPYC, AMD EPYC 9755).", "r²SCAN single points at the full cutoff, on the fine mesh with a search for lower electronic states, and on the coarse mesh, in our DFT code (127 atoms): 407 s on 32 vCPUs (AMD EPYC)."]}